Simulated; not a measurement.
{"formula": "RbK2Mg2F7", "space_group": "I4/mmm", "property": "Bader charges", "method": {"name": "r²SCAN, with Bader's analysis of the density", "program": "our DFT code", "known_error": "In our tests on over 100 crystals, our DFT code's and VASP's mean charges of an element differed by 0.01 e in the median, and by about 0.3 e at most, in perchlorates, where our DFT code's match a calculation with all the electrons."}, "notes": ["A Bader charge is not an oxidation state: in a salt it's usually smaller, and in an alloy it also counts how the atoms share the space.", "Our own script averages the atoms' charges, and gives any maximum of the density on a bond between two like atoms of a non-metal or metalloid to those atoms.", "The remaining notes are on the crystal's structure and ground state.", "The gap of a halide in r²SCAN is typically 25 to 35% too narrow, by our tests."], "values": {"mean_charges_e": {"Rb": 0.89, "K": 0.89, "Mg": 1.79, "F": -0.89}, "mean_basin_volumes_Å3": {"Rb": 20.6, "K": 18.8, "Mg": 4.5, "F": 14.7}}, "structure": {"cell": {"a": 4.008, "c": 21.231}, "sites": [["Rb", "2a", 0, 0, 0], ["K", "4e", 0, 0, 0.1866], ["Mg", "4e", 0, 0, 0.4033], ["F", "2b", 0, 0, 0.5], ["F", "4e", 0, 0, 0.3099], ["F", "8g", 0, 0.5, 0.0969]], "relaxed_in": "r²SCAN", "starting_structure": "a calculated one, made by putting other elements into a structure from the Materials Project or the Crystallography Open Database and relaxing it with the learned potential PET-OMat"}, "ground_state": {"method": "r²SCAN", "program": "our DFT code", "energy_above_hull_meV_per_atom": 8, "magnetic_order": "none"}, "run_times": {"this_property": ["Our DFT code, r²SCAN single point with Bader charges (12 atoms, 243 k-points): 15 s on 4 vCPUs (Intel Xeon)."]}}